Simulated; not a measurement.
{"title": "N₂H₄(g) + H* → N₂H₃* + H₂(g), at a surface Ga atom on GaN(10-10)", "sort": "exchange with a surface group", "process": "epitaxy on GaN from the vapour, or its doping, pretreatment or contamination", "equation": "N₂H₄(g) + H* → N₂H₃* + H₂(g)", "surface": "GaN(10-10): the unreconstructed m-plane. It is clean but for the reacting site. The site is two bonded surface atoms (Ga and N), which each bear H. The step takes place at the first of those two atoms. In the equation, * marks a group on the surface.", "molecules": ["hydrazine"], "series": [{"series": "exchange with a surface group, as the reaction changes (crystal: GaN; face: (10-10); cover of the other sites: none; other atom's group: H; at a surface Ga atom)", "what_changes": "the reaction", "here": "N₂H₄(g) + H* → N₂H₃* + H₂(g)"}, {"series": "exchange with a surface group, as the crystal changes (reaction: N₂H₄(g) + H* → N₂H₃* + H₂(g); face: (10-10); cover of the other sites: none; other atom's group: H)", "what_changes": "the crystal", "here": "GaN, at a surface Ga atom"}, {"series": "exchange with a surface group, as the face changes (reaction: N₂H₄(g) + H* → N₂H₃* + H₂(g); crystal: GaN; cover of the other sites: none; other atom's group: H; at a surface Ga atom)", "what_changes": "the face", "here": "(10-10)"}], "method": {"slab": "The slab has 6 atomic layers, and was built at the bulk's r²SCAN+rVV10 lattice constants. Its lowest two layers are held, as is the underside's ending of H. The top's reconstruction and cover were chosen, and weren't tested against others. For this record DFT relaxed all but the 48 held atoms of the slab's 114 (Ga₄₈N₄₈H₁₈), in a periodic cell of 12.71 by 10.35 Å at 90° (1.32 nm²) that is 25 Å high.", "dft": "Plane-wave PAW DFT in our DFT code, with a cutoff of 510 eV (around which the plane waves fade out), a 2×2 mesh of k-points shifted from Γ by 0.5 and 0.5 of a step, Gaussian smearing of 0.02 eV and a dipole correction. Each gas is one molecule in a box, at the same cutoff. Structures were converged on r²SCAN+rVV10's own forces, to 0.03 eV/Å unless a doubt says otherwise, by our optimiser, in which a learned potential only chooses the next point. Each energy is then a single point with a search for lower electronic states, magnetic ones included. The values in HSE06-D3(BJ), rev-vdW-DF2, RPBE and ωB97M-V are such single points on r²SCAN+rVV10's structures, and not those methods' own minima or saddles. RPBE has no dispersion term, so can put a state that dispersion binds, as it does a large adsorbed molecule, far too high. The values on a finer k-mesh are single points on the same structures. VASP 6.6.1 repeated r²SCAN+rVV10's single points, with its own PAW datasets and a cutoff of 600 eV.", "search": "Paths were searched with the potential PET-MAD (PET-MAD-S 1.6, learned from r²SCAN without spin), with D3(BJ) added. From 3 choices of reacting atoms it relaxed 112 poses with the bonds half made, tried to climb from 19 of them to saddles, and drove the bonds from 10 other starts, and found 20 paths, repeats included. A first search, which drew the gas to the group's own site, gave a higher path. This one drew it to the bare atoms beside that site. 5 of the lowest paths were then tried in DFT. The record gives one that runs downhill from the gas if there is one, and otherwise the lowest, preferring those without side reactions. Each saddle has a negative curvature in DFT, and was followed down on both sides. A lower path, or another reaction altogether, may exist. Any barrier between the gas and the path's start wasn't searched for in DFT.", "zero_point_terms": "They are harmonic, from the vibrations of 15 atoms at and around the reacting bonds, with all the others held. Each is for r²SCAN+rVV10's own states, and needn't suit a method whose value is between others.", "warnings": "The optimiser's points go through the program's interface for dynamics, which can warn of a trajectory's energy whenever the search jumps to an unrelated structure. A real change of electronic state at a given structure shows against its single point, and is then listed as a doubt."}, "known_errors": ["This sort of step hasn't been checked against measurements. Where 17 of our saddles' energies from the gas were set against experiments, mostly for small molecules on silicon and metals, r²SCAN+rVV10 was off by 0.38 eV on average (70% of their mean size), and too low in 16. On the same structures the error was 0.30 eV (55%) in rev-vdW-DF2, 0.28 eV (51%) in RPBE.", "In 94 random steps of this kind, a second search with two to four times the tries found a path more than 0.1 eV lower, or one with no barrier, in 6, where barriers averaged 1.0 eV. Six slower ones hadn't ended, and neither search can find a mechanism that wasn't among its routes.", "On our structures, mostly of non-metals, VASP's single points repeated 133 of r²SCAN+rVV10's barriers to 0.008 eV on average (1% of their mean size), and 159 reaction energies to 0.012 eV (1%). A finer k-mesh moved such values by under 0.01 eV on average (under 1%), and by 0.17 eV at most.", "Energies are electronic ones, extrapolated to no smearing, with no zero-point, thermal or entropy terms and no spin–orbit coupling. They hold for this slab and coverage, and the slab's size wasn't varied for this case."], "reacting_bonds": {"site_and_mechanism": "the molecule's H atom bonds to the surface group's H atom, and the rest of the molecule stays on the surface", "bonds_to_form": ["H117–H113"], "bonds_to_break": ["N116–H117", "Ga2–H113"], "pairs_that_the_search_drew_together": ["N116–Ga1"]}, "outcome": "One saddle was found on the path.", "values": [{"quantity": "barrier", "definition": "The energy of the saddle less that of the path's start.", "eV": {"r²SCAN+rVV10": 1.99, "HSE06-D3(BJ)": 2.1, "rev-vdW-DF2": 1.86, "RPBE": 1.81, "ωB97M-V": 2.27, "r²SCAN+rVV10 on a finer k-mesh": 1.99, "r²SCAN+rVV10 in VASP": 2.0}, "agreement": "The slab's 4 methods with dispersion span 0.41 eV, or 21% of r²SCAN+rVV10's value.", "zero_point_term_to_add_eV": {"r²SCAN+rVV10": -0.15}}, {"quantity": "saddle's energy from the gas", "definition": "The energy of the saddle less that of the reactants apart. It's negative where the saddle lies below the gas's level.", "eV": {"r²SCAN+rVV10": -0.21, "HSE06-D3(BJ)": -0.02, "rev-vdW-DF2": -0.16, "RPBE": 0.58, "ωB97M-V": 0.13, "r²SCAN+rVV10 on a finer k-mesh": -0.21, "r²SCAN+rVV10 in VASP": -0.21}, "agreement": "The slab's 4 methods with dispersion disagree on the sign, and span 0.34 eV, or 162% of r²SCAN+rVV10's value. RPBE, without dispersion, has the opposite sign to r²SCAN+rVV10.", "zero_point_term_to_add_eV": {"r²SCAN+rVV10": -0.07}}, {"quantity": "reverse barrier", "definition": "The energy of the saddle less that of the path's end.", "eV": {"r²SCAN+rVV10": 0.54, "HSE06-D3(BJ)": 0.61, "rev-vdW-DF2": 0.48, "RPBE": 0.52, "ωB97M-V": 0.8, "r²SCAN+rVV10 on a finer k-mesh": 0.54, "r²SCAN+rVV10 in VASP": 0.53}, "agreement": "The slab's 4 methods with dispersion span 0.32 eV, or 59% of r²SCAN+rVV10's value.", "zero_point_term_to_add_eV": {"r²SCAN+rVV10": -0.01}}, {"quantity": "adsorption energy", "definition": "The energy of the path's start less that of the reactants apart. It's negative where the gas binds, before it reacts. Only places near the reacting sites were searched.", "eV": {"r²SCAN+rVV10": -2.2, "HSE06-D3(BJ)": -2.13, "rev-vdW-DF2": -2.02, "RPBE": -1.24, "ωB97M-V": -2.13, "r²SCAN+rVV10 on a finer k-mesh": -2.2, "r²SCAN+rVV10 in VASP": -2.22}, "agreement": "The slab's 4 methods with dispersion agree on the sign, and span 0.18 eV, or 8% of r²SCAN+rVV10's value. RPBE, without dispersion, has the same sign as r²SCAN+rVV10.", "zero_point_term_to_add_eV": {"r²SCAN+rVV10": 0.08}}, {"quantity": "reaction energy", "definition": "The energy of the products apart less that of the reactants apart. It's negative where the step releases energy. The surface after was relaxed from this path's end, and may not be in its lowest form.", "eV": {"r²SCAN+rVV10": -0.55, "HSE06-D3(BJ)": -0.42, "rev-vdW-DF2": -0.5, "RPBE": 0.03, "ωB97M-V": -0.46, "r²SCAN+rVV10 on a finer k-mesh": -0.55, "r²SCAN+rVV10 in VASP": -0.54}, "agreement": "The slab's 4 methods with dispersion agree on the sign, and span 0.13 eV, or 24% of r²SCAN+rVV10's value.", "zero_point_term_to_add_eV": {"r²SCAN+rVV10": -0.17}}, {"quantity": "reaction energy to the lowest product found", "definition": "The same equation's energy, to the lowest product of a separate search over sites and conformers, which a learned potential proposed and DFT relaxed. The only path that was found to it lay higher. This case's series take this value. Its route or site, before it relaxed: the product of the first search's path. In it Ga2 is bonded to N22, N116, N23 and N6; N116 is bonded to H118, N115 and Ga2. It's also held by Ga1–N115.", "eV": {"r²SCAN+rVV10": -1.22, "HSE06-D3(BJ)": -1.11, "rev-vdW-DF2": -1.13, "RPBE": -0.59, "ωB97M-V": -1.16, "r²SCAN+rVV10 on a finer k-mesh": -1.22, "r²SCAN+rVV10 in VASP": -1.21}, "agreement": "The slab's 4 methods with dispersion agree on the sign, and span 0.11 eV, or 9% of r²SCAN+rVV10's value. RPBE, without dispersion, has the same sign as r²SCAN+rVV10."}, {"quantity": "reaction energy before anything leaves", "definition": "The energy of the path's end less that of the reactants apart.", "eV": {"r²SCAN+rVV10": -0.75, "HSE06-D3(BJ)": -0.64, "rev-vdW-DF2": -0.64, "RPBE": 0.06, "ωB97M-V": -0.67, "r²SCAN+rVV10 on a finer k-mesh": -0.75, "r²SCAN+rVV10 in VASP": -0.74}, "agreement": "The slab's 4 methods with dispersion agree on the sign, and span 0.11 eV, or 15% of r²SCAN+rVV10's value. RPBE, without dispersion, has the opposite sign to r²SCAN+rVV10.", "zero_point_term_to_add_eV": {"r²SCAN+rVV10": -0.06}}, {"quantity": "desorption energy of what leaves", "definition": "The energy of the products apart less that of the path's end. It includes the surface's relaxation afterwards, and no barrier to it was searched for.", "eV": {"r²SCAN+rVV10": 0.2, "HSE06-D3(BJ)": 0.22, "rev-vdW-DF2": 0.14, "RPBE": -0.03, "ωB97M-V": 0.21, "r²SCAN+rVV10 on a finer k-mesh": 0.2, "r²SCAN+rVV10 in VASP": 0.2}, "agreement": "The slab's 4 methods with dispersion agree on the sign, and span 0.08 eV, or 40% of r²SCAN+rVV10's value.", "zero_point_term_to_add_eV": {"r²SCAN+rVV10": -0.11}}], "rate_constants": {"about": "log₁₀ of rates in s⁻¹ over one saddle at one site, by harmonic transition-state theory. Each takes its method's energies, and r²SCAN+rVV10's quantum vibrations of the atoms that the zero-point terms cover, with those under 50 cm⁻¹ raised to that. The spread is that of the methods with dispersion. It isn't the whole error, since tunnelling, other paths, anharmonic motion and the other atoms' entropy are left out. None is given where a barrier is too low for the theory, or from a molecule that the method binds by under 3kT. They haven't been checked against measurements, and aren't rates of growth or etching.", "tables": [{"of": "From the gas over the saddle. It's for a free site and an ideal gas at 1 Torr, and holds while adsorbed molecules mostly desorb again. None is given where they would mostly fill the site.", "rates": [{"celsius": 700, "log10_per_second": {"r²SCAN+rVV10": 2.3, "HSE06-D3(BJ)": 1.3, "rev-vdW-DF2": 2.0, "RPBE": -1.8, "ωB97M-V": 0.5}, "spread_in_decades": 1.8}, {"celsius": 900, "log10_per_second": {"r²SCAN+rVV10": 2.2, "HSE06-D3(BJ)": 1.4, "rev-vdW-DF2": 2.0, "RPBE": -1.2, "ωB97M-V": 0.7}, "spread_in_decades": 1.5}, {"celsius": 1100, "log10_per_second": {"r²SCAN+rVV10": 2.1, "HSE06-D3(BJ)": 1.4, "rev-vdW-DF2": 1.9, "RPBE": -0.8, "ωB97M-V": 0.9}, "spread_in_decades": 1.2}]}, {"of": "From the path's start over the saddle. The molecule can desorb instead, so this doesn't rank gases by how readily they react.", "rates": [{"celsius": 700, "log10_per_second": {"r²SCAN+rVV10": 3.7, "HSE06-D3(BJ)": 3.1, "rev-vdW-DF2": 4.3, "RPBE": 4.6, "ωB97M-V": 2.2}, "spread_in_decades": 2.1}, {"celsius": 900, "log10_per_second": {"r²SCAN+rVV10": 5.3, "HSE06-D3(BJ)": 4.8, "rev-vdW-DF2": 5.9, "RPBE": 6.1, "ωB97M-V": 4.1}, "spread_in_decades": 1.8}, {"celsius": 1100, "log10_per_second": {"r²SCAN+rVV10": 6.5, "HSE06-D3(BJ)": 6.1, "rev-vdW-DF2": 7.0, "RPBE": 7.2, "ωB97M-V": 5.5}, "spread_in_decades": 1.5}]}]}, "states": {"about": "All of these are r²SCAN+rVV10's, unless a key names another method. An atom's number is its place in the cell, and a bonded neighbour is any atom within about 1.3 times the sum of the covalent radii, which at a saddle can be a mere contact. Energies count from the surface before the step, with any arriving gas far away. An imaginary wavenumber is from DFT's curvature along a direction that the optimiser's model gave, so its size is a lower limit. Stiff vibrations are the harmonic ones above 1300 cm⁻¹, of the atoms around the reacting bonds alone. A slab's gap and edges are those of the whole thin slab at its k-points, surface states and underside included, so they aren't the material's own. Those points omit Γ, so they can overstate even the slab's gap, and serve only to compare states. Where a molecule has no bound empty level, its LUMO is a state of its box. The dipole is the whole cell's, and is positive where its positive end is on top.", "in_order": [{"state": "the surface before the step", "is": "a minimum", "lengths_Å": {"Ga2–H113": 1.55}, "stiff_vibrations_per_cm": [1987, 3455], "bonded_neighbours_Å": {"Ga1": "N5 1.82, N22 1.89, N21 1.90", "Ga2": "H113 1.55, N23 1.97, N22 1.97, N6 1.98", "H113": "Ga2 1.55"}, "bader_charges_e": {"Ga1": 1.55, "Ga2": 1.51, "H113": -0.38}, "gap_eV": {"r²SCAN+rVV10": 2.69, "HSE06-D3(BJ)": 3.51}, "band_edges_from_the_vacuum_eV": {"r²SCAN+rVV10": {"highest_filled": -5.86, "lowest_empty": -3.17}, "HSE06-D3(BJ)": {"highest_filled": -6.27, "lowest_empty": -2.76}}, "dipole_e_Å": 0.17}, {"state": "the arriving gas", "is": "a molecule of N₂H₄", "lengths_Å": {"N116–H117": 1.01}, "stiff_vibrations_per_cm": [1306, 1338, 1673, 1688, 3439, 3452, 3548, 3554], "bonded_neighbours_Å": {"N116": "H117 1.01, H118 1.02, N115 1.43", "H117": "N116 1.01"}, "bader_charges_e": {"N116": -0.69, "H117": 0.35}, "homo_lumo_gap_eV": {"r²SCAN+rVV10": 5.76, "HSE06-D3(BJ)": 6.3}}, {"state": "the path's start", "is": "a minimum", "energy_eV": -2.2, "lengths_Å": {"H117–H113": 3.75, "N116–H117": 1.01, "Ga2–H113": 1.56, "N116–Ga1": 2.17}, "bonded_neighbours_Å": {"Ga1": "N5 1.85, N21 1.93, N22 1.93, N116 2.17", "Ga2": "H113 1.56, N22 1.96, N23 1.97, N6 1.98", "H113": "Ga2 1.56", "N116": "H117 1.01, H118 1.05, N115 1.47, Ga1 2.17", "H117": "N116 1.01"}, "bader_charges_e": {"Ga1": 1.63, "Ga2": 1.52, "H113": -0.41, "N116": -0.81, "H117": 0.4, "sum over the atoms from the gas": 0.13}, "gap_eV": {"r²SCAN+rVV10": 2.59, "HSE06-D3(BJ)": 3.42}, "dipole_e_Å": 0.92, "other_bonds_since_the_reactants": "Ga4–N115 formed"}, {"state": "the saddle", "is": "a saddle", "energy_eV": -0.21, "lengths_Å": {"H117–H113": 0.89, "N116–H117": 1.61, "Ga2–H113": 2.01, "N116–Ga1": 1.93}, "angles_deg": {"N116–H117–H113": 158, "Ga2–H113–H117": 129}, "imaginary_wavenumber_per_cm": 353, "stiff_vibrations_per_cm": [1466, 1630, 2176, 3380, 3412, 3464, 3507], "bonded_neighbours_Å": {"Ga1": "N5 1.87, N116 1.93, N22 1.94, N21 1.94", "Ga2": "N22 1.88, N23 1.92, N6 1.92", "H113": "H117 0.89", "N116": "H118 1.02, N115 1.47, Ga1 1.93", "H117": "H113 0.89"}, "bader_charges_e": {"Ga1": 1.67, "Ga2": 1.59, "H113": -0.31, "N116": -0.84, "H117": 0.26}, "gap_eV": {"r²SCAN+rVV10": 2.37, "HSE06-D3(BJ)": 3.18}, "dipole_e_Å": 0.63}, {"state": "the path's end", "is": "a minimum", "energy_eV": -0.75, "lengths_Å": {"H117–H113": 0.76, "N116–H117": 3.96, "Ga2–H113": 2.31, "N116–Ga1": 1.95}, "stiff_vibrations_per_cm": [1486, 1616, 3314, 3432, 3469, 3495, 4075], "bonded_neighbours_Å": {"Ga1": "N5 1.88, N116 1.95, N21 1.97, N22 2.02", "Ga2": "N22 1.85, N23 1.88, N6 1.90", "H113": "H117 0.76", "N116": "H118 1.02, N115 1.48, Ga1 1.95", "H117": "H113 0.76"}, "bader_charges_e": {"Ga1": 1.67, "Ga2": 1.62, "H113": 0.08, "N116": -0.85, "H117": -0.07}, "gap_eV": {"r²SCAN+rVV10": 2.24, "HSE06-D3(BJ)": 3.11}, "dipole_e_Å": 0.56, "other_bonds_since_the_reactants": "Ga4–N115 formed"}, {"state": "the surface after the step", "is": "a minimum", "lengths_Å": {"N116–Ga1": 1.95}, "stiff_vibrations_per_cm": [1483, 1617, 3311, 3436, 3466, 3492], "bonded_neighbours_Å": {"Ga1": "N5 1.88, N116 1.95, N21 1.97, N22 2.02", "Ga2": "N22 1.85, N23 1.87, N6 1.90", "N116": "H118 1.02, N115 1.48, Ga1 1.95"}, "bader_charges_e": {"Ga1": 1.67, "Ga2": 1.59, "N116": -0.85}, "gap_eV": {"r²SCAN+rVV10": 2.12, "HSE06-D3(BJ)": 2.99}, "band_edges_from_the_vacuum_eV": {"r²SCAN+rVV10": {"highest_filled": -5.03, "lowest_empty": -2.91}, "HSE06-D3(BJ)": {"highest_filled": -5.52, "lowest_empty": -2.53}}, "dipole_e_Å": 0.47, "other_bonds_since_the_reactants": "Ga4–N115 formed"}, {"state": "the leaving gas", "is": "a molecule of H₂", "lengths_Å": {"H117–H113": 0.74}, "stiff_vibrations_per_cm": [4429], "bonded_neighbours_Å": {"H113": "H117 0.74", "H117": "H113 0.74"}, "bader_charges_e": {"H113": 0.0, "H117": 0.0}, "homo_lumo_gap_eV": {"r²SCAN+rVV10": 10.91, "HSE06-D3(BJ)": 11.48}}]}, "structures": {"about": "Positions in Å of the reacting groups and the atoms that hold them, with the vacuum along +z. The slab is periodic in its plane, so two bonded atoms may be printed a cell apart. The minima and saddles are r²SCAN+rVV10's.", "the path's start": "Ga1 1.54 2.66 13.77; Ga2 4.75 2.53 14.03; Ga4 -1.51 2.67 13.78; N5 1.58 4.50 13.92; N6 4.76 4.51 13.86; N21 0.00 1.91 12.87; N22 3.17 1.94 13.03; N23 6.33 1.93 13.01; H113 4.74 2.15 15.54; N115 -0.71 1.62 15.52; N116 0.76 1.61 15.51; H117 1.11 1.86 16.43; H118 1.08 0.64 15.26; H119 -1.04 0.65 15.30; H120 -1.03 1.89 16.45", "the saddle": "Ga1 1.58 2.64 13.76; Ga2 4.69 2.57 13.83; Ga4 -1.48 2.68 13.83; N5 1.59 4.50 13.88; N6 4.75 4.49 13.88; N21 0.00 1.91 12.91; N22 3.17 1.91 12.93; N23 6.33 1.93 13.06; H113 3.81 2.28 15.61; N115 0.05 2.45 15.88; N116 1.38 1.94 15.55; H117 2.94 2.22 15.80; H118 1.30 0.92 15.49; H119 -0.24 2.09 16.78; H120 0.15 3.46 15.97", "the path's end": "Ga1 1.47 2.63 13.97; Ga2 4.74 2.60 13.65; Ga4 -1.49 2.65 13.85; N5 1.58 4.51 13.91; N6 4.76 4.48 13.88; N21 0.00 1.91 12.88; N22 3.12 1.92 13.05; N23 6.36 1.92 13.00; H113 4.78 1.21 15.49; N115 -0.68 1.84 15.60; N116 0.80 1.88 15.64; H117 4.76 1.89 15.83; H118 1.08 0.90 15.65; H119 -1.00 0.87 15.59; H120 -1.01 2.28 16.45"}, "run_times": ["relaxations with the learned potential PET-MAD and D3(BJ) (114 atoms): 31 s on 8 vCPUs (Intel Xeon).", "search for the step's paths with the learned potential PET-MAD and D3(BJ), 2 runs (120 atoms): 1,849 to 2,841 s each on 16 vCPUs (AMD EPYC).", "r²SCAN+rVV10 relaxation in our DFT code, with the learned potential PET-MAD choosing the steps, 11 runs (114 to 120 atoms): 62 to 226 s each on 16 vCPUs (AMD EPYC, AMD EPYC 9R45, Intel Xeon).", "r²SCAN+rVV10 single point in our DFT code, with a search for lower electronic states, 17 runs (114 to 120 atoms): 105 to 374 s each on 16 vCPUs (AMD EPYC, Intel Xeon, Intel Xeon 6975P-C).", "r²SCAN+rVV10 relaxation of a molecule in our DFT code, with the learned potential PET-MAD choosing the steps, 3 runs (2 to 6 atoms): 16 to 19 s each on 8 vCPUs (AMD EPYC, Intel Xeon).", "r²SCAN+rVV10 single point of a molecule in our DFT code, with a search for lower electronic states, 6 runs (2 to 6 atoms): 16 to 27 s each on 8 vCPUs (AMD EPYC, Intel Xeon).", "r²SCAN+rVV10 search for saddles and their ends in our DFT code, with the learned potential PET-MAD choosing the steps, 2 runs (120 atoms): 1,643 to 2,119 s each on 16 vCPUs (AMD EPYC).", "rev-vdW-DF2 single point of a molecule in our DFT code, with a search for lower electronic states, 3 runs (2 to 6 atoms): 9 to 11 s each on 8 vCPUs (AMD EPYC).", "RPBE single point of a molecule in our DFT code, with a search for lower electronic states, 3 runs (2 to 6 atoms): 6 to 8 s each on 8 vCPUs (AMD EPYC, Intel Xeon).", "HSE06-D3(BJ) single point of a molecule in our DFT code, with a search for lower electronic states, 3 runs (2 to 6 atoms): 8 to 14 s each on 8 vCPUs (AMD EPYC, Intel Xeon).", "ωB97M-V single point of a molecule in our DFT code, with a search for lower electronic states, 3 runs (2 to 6 atoms): 25 to 40 s each on 8 vCPUs (AMD EPYC, Intel Xeon).", "rev-vdW-DF2 single point in our DFT code, with a search for lower electronic states, 2 runs (114 to 118 atoms): 241 to 324 s each on 16 vCPUs (Intel Xeon).", "RPBE single point in our DFT code, with a search for lower electronic states, 2 runs (114 to 118 atoms): 63 to 120 s each on 16 vCPUs (AMD EPYC, AMD EPYC 9755).", "HSE06-D3(BJ) single point in our DFT code, with a search for lower electronic states (114 atoms): 917 s on 16 vCPUs (Intel Xeon).", "ωB97M-V single point in our DFT code, with a search for lower electronic states (114 atoms): 2,716 s on 16 vCPUs (AMD EPYC).", "r²SCAN+rVV10 single point in our DFT code, with a search for lower electronic states, 2 runs (114 to 118 atoms): 198 to 252 s each on 32 vCPUs (AMD EPYC, Intel Xeon).", "rev-vdW-DF2 single points on 4 structures in our DFT code, with a search for lower electronic states, 2 runs (120 atoms): 385 to 458 s each on 16 vCPUs (AMD EPYC).", "RPBE single points on 4 structures in our DFT code, with a search for lower electronic states, 2 runs (120 atoms): 345 to 1,111 s each on 16 vCPUs (AMD EPYC, Intel Xeon).", "HSE06-D3(BJ) single points on 4 structures in our DFT code, with a search for lower electronic states, 2 runs (120 atoms): 3,062 to 3,864 s each on 16 vCPUs (AMD EPYC).", "ωB97M-V single points on 4 structures in our DFT code, with a search for lower electronic states, 2 runs (120 atoms): 15,041 to 15,827 s each on 16 vCPUs (Intel Xeon).", "r²SCAN+rVV10 single points on 4 structures in our DFT code, with a search for lower electronic states, 2 runs (120 atoms): 808 to 2,586 s each on 32 vCPUs (AMD EPYC, Intel Xeon).", "r²SCAN+rVV10 force constants by finite differences in our DFT code, 10 runs (114 to 120 atoms): 574 to 3,467 s each on 16 vCPUs (AMD EPYC, Intel Xeon).", "r²SCAN+rVV10 force constants by finite differences in our DFT code, 3 runs (2 to 6 atoms): 21 to 58 s each on 8 vCPUs (AMD EPYC, Intel Xeon).", "search for the lowest product with the learned potential PET-MAD and D3(BJ) (120 atoms): 341 s on 16 vCPUs (AMD EPYC).", "HSE06-D3(BJ) single point in our DFT code, with a search for lower electronic states (118 atoms): 23 s on one H100.", "ωB97M-V single point in our DFT code, with a search for lower electronic states (118 atoms): 58 s on one H100."]}